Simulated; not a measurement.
{"formula": "Ba2ScNpS6", "space_group": "P2_1/c", "property": "refractive index and optical absorption", "method": {"name": "r²SCAN+rVV10 by independent particles, moved to HSE06's gap, without excitons, local fields, phonons or spin–orbit coupling", "program": "dft", "known_error": "We have no test on magnets, and in our tests on 54 other crystals with direct gaps over 1.2 eV, it missed the refractive index measured below the gap by 3% on average."}, "notes": ["In a magnet one shift for all transitions is crude, and those within an ion's own shell, which colour many such crystals, are missing. With Np, spin–orbit coupling could lower the edge by anything from almost nothing to about 1.2 eV, and no value from this spectrum is corrected for that. If p, d or f levels of Np form a band edge, spin–orbit coupling mixes them, which can brighten a weak or forbidden transition, though not one that parity forbids. r²SCAN+rVV10 misplaces the f levels of Np, so the transitions from or to them are unreliable.", "Spin–orbit coupling, which is left out, splits a partly filled f shell, and may change the gap and this spectrum markedly.", "The onsets share the error of HSE06's gap. We have no test on such magnets, and in our tests on four magnetic dioxides of actinides HSE06 missed the measured gap by 0.3 eV on average.", "The remaining notes are on the crystal's structure and ground state.", "A partly filled 5f shell has several states in r²SCAN, and a calculation can end in one that is up to 0.1 eV per atom above the lowest, with another gap and another ranking of the magnetic orders.", "The ground state's moments on neptunium are the spins alone, without the orbital moments that spin–orbit coupling brings. The real moments on neptunium, and their order, may be quite different, or they may vanish.", "r²SCAN puts the filled 5f levels of neptunium too high and the empty ones too low, so the real gap may be much wider than r²SCAN's.", "With spin–orbit coupling a gap in r²SCAN+rVV10 is usually too narrow, so it needn't be nearer the real one than the gap without.", "r²SCAN+rVV10 can choose the wrong magnetic order, or give one to a crystal that really has none."], "caution": "The crystal's structure or ground state is in some doubt; see the notes after the results.", "structure": {"cell": {"a": 7.073, "b": 7.186, "c": 12.305, "beta": 124.97}, "sites": [["Ba", "4e", 0.238, 0.0479, 0.7492], ["Sc", "2a", 0, 0, 0], ["Np", "2d", 0.5, 0, 0.5], ["S", "4e", 0.1739, 0.212, 0.4652], ["S", "4e", 0.2534, 0.7092, 0.4645], ["S", "4e", 0.3162, 0.0066, 0.2479]], "relaxed_in": "r²SCAN+rVV10", "starting_structure": "a calculated one from the Alexandria database"}, "values": {"refractive_index_at_long_wavelengths": 2.68, "electronic_permittivity": 7.2, "refractive_index_at_589_nm": 3.1, "refractive_index_at_589_nm_by_polarisation": {"at 15° from c": 2.96, "at 50° from a": 3.15, "along b": 3.23}, "birefringence_at_long_wavelengths": 0.062, "birefringence_at_589_nm": 0.27, "abbe_number": null, "onset_of_direct_absorption_at_1_per_μm_eV": 1.6, "onset_above_band_gap_eV": 0.1, "onset_of_direct_absorption_at_10_per_μm_eV": 2.02, "direct_absorption_at_589_nm_per_μm": 16, "efficiency_of_an_ideal_solar_cell_0.5_μm_thick_by_direct_absorption_percent": 27.6}, "ground_state": {"method": "r²SCAN+rVV10", "program": "dft", "energy_above_hull_meV_per_atom": 41, "magnetic_order": "antiferromagnetic"}, "notes_on_the_results": {"notes": ["Every transition is moved up by 0.78 eV, which makes the least direct gap 1.60 eV, as in HSE06. The band gap in HSE06 is 1.50 eV, and without phonons nothing is absorbed between the two.", "The transition across r²SCAN+rVV10's least direct gap is weak: its Kane energy 2|p|²/m is 0.02 eV, as a mean over polarisations. That is summed over the 2 transitions within about 0.03 eV of the lowest. The first transition at that point whose mean Kane energy is 1 eV or more lies 2.55 eV higher.", "The polarisations' onsets lie close together: their spread, from where one reaches 1 per μm to where all do, is 0.02 eV.", "Up to 9 eV, the mean ε₂, smoothed by 0.1 eV, has peaks of 4.2 at 2.3 eV, 5.5 at 3.3 eV, 6.7 at 4.9 eV and 6.0 at 6.2 eV.", "Light of 589 nm lies above the direct gap, so the index there is the real part of a complex one, which we haven't tested and which can change fast with the wavelength. The mean index doesn't rise from 656 nm to 486, where it is 3.14 and 2.75, so it has no Abbe number.", "Sunlight (AM1.5G) offers 28.9 mA/cm² above the band gap of 1.50 eV, of which a film 500 nm thick on a mirror, with no reflection at its front, absorbs 25.0 by direct transitions. With only the radiative loss of a perfect absorber with that gap, a film's efficiency would be 27.6%.", "The remaining notes are on the crystal's structure and ground state.", "The ground state's band edges weren't searched for again with spin–orbit coupling, so its gap with that may be too wide."]}, "run_times": {"this_property": ["HSE06 single point with band energies (40 atoms, 6 k-points, bands at 8 k-points, spin-polarised): 45 min on 32 vCPUs (Intel Xeon).", "PBEsol+U single point, 2 runs (40 atoms, 4 k-points, spin-polarised): 1.7 to 21 min each on 4 vCPUs (Intel Xeon).", "PBEsol+U search for the lowest filling of the orbitals (40 atoms, 4 k-points, spin-polarised, light settings): 3.7 min on 16 vCPUs (AMD EPYC).", "HSE06 single point with band energies, with its SCF unconverged, 2 runs (40 atoms, 6 k-points, bands at 8 k-points, spin-polarised): 7.6 to 15 min each on 32 vCPUs (Intel Xeon).", "r²SCAN+rVV10 single point with independent-particle optics, 2 runs (40 atoms, 48 k-points, spin-polarised): 14 min (1 k-point for the optics, 168 empty bands) and 3.0 h (293 empty bands, k·p interpolation between the k-points) on 16 vCPUs.", "Together these used 91 vCPU-hours."]}}